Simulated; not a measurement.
{"formula": "La2Rh3IrP4", "space_group": "P-4m2", "property": "electric field gradients and quadrupole couplings", "method": {"name": "r²SCAN", "program": "dft", "known_error": "These runs use's own PAW data, which differ from the ground state's."}, "notes": ["The gradients are for atoms at rest. Vzz is the tensor's principal value of largest size. A coupling is the size of eQVzz/h, for the isotope's tabulated quadrupole moment Q (Stone, IAEA, INDC(NDS)-0833, 2021). A site's number counts its element's sites in the structure's order.", "Spin–orbit coupling is left out, which can move the gradients at and beside Ir. In our tests it moved some heavy elements' by next to nothing, and Bi's in Bi₂Se₃ by over half."], "caution": "Some of these results are doubtful; see the notes after them.", "values": {"sites": {"La": {"Vzz_1e21_V_per_m2": -1.45, "asymmetry": 0.89, "isotope": "139La", "quadrupole_coupling_size_MHz": 7.23, "highest_NQR_line_MHz": 1.42}, "Rh1": {"Vzz_1e21_V_per_m2": -7.32, "asymmetry": 0.0}, "Rh2": {"Vzz_1e21_V_per_m2": -2.36, "asymmetry": 0.13}, "Ir": {"Vzz_1e21_V_per_m2": -18.0, "asymmetry": 0.0, "Vzz_axis": "along c", "isotope": "191Ir", "quadrupole_coupling_size_MHz": 355, "highest_NQR_line_MHz": 178}, "P1": {"Vzz_1e21_V_per_m2": -4.03, "asymmetry": 0.0}, "P2": {"Vzz_1e21_V_per_m2": -3.87, "asymmetry": 0.0}, "P3": {"Vzz_1e21_V_per_m2": 0.82, "asymmetry": 0.87}}}, "structure": {"cell": {"a": 4.185, "c": 9.661}, "sites": [["La", "2g", 0, 0.5, 0.2586], ["Rh", "1a", 0, 0, 0], ["Rh", "2g", 0, 0.5, 0.6103], ["Ir", "1b", 0.5, 0.5, 0], ["P", "1c", 0.5, 0.5, 0.5], ["P", "1d", 0, 0, 0.5], ["P", "2g", 0, 0.5, 0.8627]], "relaxed_in": "r²SCAN", "starting_structure": "a calculated one from the Alexandria database"}, "ground_state": {"method": "r²SCAN", "program": "dft", "energy_above_hull_meV_per_atom": 25, "magnetic_order": "none"}, "notes_on_the_results": {"notes": ["By Löwdin's projections in the DFT code, Ir's d orbitals hold 8.02 electrons, and dxy + dx²−y² − (dxz + dyz)/2 − dz² is −0.13, with z along the axis of Vzz. These counts move charge from anions to cations, so they compare only between sites with like neighbours, and to about 0.03 electron. A positive imbalance makes Vzz more positive, but uneven p orbitals, which aren't counted, often outweigh it.", "The gradient at Ir is less sure than the known error says.", "At La, Rh1, Rh2, P1, P2 and P3, a coarser mesh of k-points may change the gradient by up to a quarter, or by 0.04 × 10²¹ V/m² where it is small.", "Where the asymmetry is near 1, Vzz's sign and axis say little."]}, "run_times": {"this_property": ["r²SCAN single point with electric field gradients (10 atoms, 2,352 k-points): 1.7 min on 4 vCPUs (Intel Xeon).", "r²SCAN single point with electric field gradients on a coarser k-mesh as a check (10 atoms, 1,152 k-points): 80 s on 4 vCPUs (Intel Xeon).", "r²SCAN single point (10 atoms, 576 k-points): 41 s on 4 vCPUs (AMD EPYC).", "Together these used 15 vCPU-minutes."]}}